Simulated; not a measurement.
{"formula": "BaGa2Te2S2", "space_group": "Cccm", "property": "band gap under pressure", "method": {"name": "r²SCAN+rVV10, from cells of slightly less and more volume with the shape and atoms relaxed, at 0 K", "program": "dft", "known_error": "In our tests of r²SCAN on nine mostly stiff crystals without moments, the gap's dE/d ln V was on average 1.0 eV from the measured one and its dE/dP 7 meV per GPa, though a soft crystal's error per GPa can be many times that."}, "notes": ["The slopes leave out spin–orbit coupling, which can change them.", "The remaining notes are on the crystal's structure and ground state.", "The gap in r²SCAN+rVV10 is typically 20 to 30% too narrow, by our tests."], "caution": "Some of these results are doubtful; see the notes after them.", "values": {"gap_slope_with_pressure_meV_per_GPa": -30.5, "gap_slope_with_log_volume_eV": 0.89, "least_direct_gap_slope_with_log_volume_eV": 0.43, "hydrostatic_bulk_modulus_GPa": 29.3}, "structure": {"cell": {"a": 6.458, "b": 11.699, "c": 11.446}, "sites": [["Ba", "4a", 0, 0, 0.25], ["Ga", "8l", 0.0193, 0.2616, 0], ["Te", "8k", 0.25, 0.25, 0.3288], ["S", "8l", 0.2288, 0.1003, 0]], "relaxed_in": "r²SCAN+rVV10", "starting_structure": "a calculated one, made by putting other elements into a structure from the Materials Project or the Crystallography Open Database and relaxing it with the learned potential PET-OMat"}, "ground_state": {"method": "r²SCAN+rVV10", "program": "dft", "energy_above_hull_meV_per_atom": 49, "band_gap_eV": 1.59, "band_gap_with_spin_orbit_eV": 1.53, "magnetic_order": "none"}, "notes_on_the_results": {"notes": ["With 2% less and more volume (steps of 0.02 in ln V), and the shape and atoms relaxed, the pressure changes by +0.61 and −0.56 GPa, which is a bulk modulus of 29.3 GPa. Each 1% of volume changes a by 0.17%, b by 0.39% and c by 0.44%.", "The r²SCAN+rVV10 gap changes by −18 meV when squeezed and by +18 meV when stretched, so dE/d ln V is 0.89 eV and dE/dP is −30.5 meV per GPa.", "The least direct gap changes by −8 meV when squeezed and by +9 meV when stretched, so its dE/d ln V is 0.43 eV and its dE/dP is −14.8 meV per GPa.", "A slope of under 1 eV in the volume is within the method's error, so even its sign is unsure."]}, "run_times": {"this_property": ["r²SCAN+rVV10 relaxation in a fixed cell, 6 runs (14 atoms, 108 k-points): from 12 s (1 step) to 23 s (4 steps) on 16 vCPUs (AMD EPYC), summing to 94 s.", "r²SCAN+rVV10 single point with band energies, 3 runs (14 atoms, 24 k-points, bands at 23 k-points): 7 to 9 s each on 16 vCPUs (AMD EPYC), summing to 24 s.", "Together these used 31 vCPU-minutes."]}}